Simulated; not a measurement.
{"formula": "NiRh4ZnIn2", "space_group": "P4/mmm", "property": "magnetic moments under pressure", "method": {"name": "r²SCAN, from cells of slightly less and more volume with the shape and atoms relaxed, at 0 K", "program": "dft", "known_error": "In our tests of r²SCAN on three strongly magnetic metals, the net moment's fall with pressure was within 12% of the measured one in two of them, but three times too small in YFe₂, and in 29 crystals whose d ln m/d ln V was 1 or more, another meta-GGA found no magnetic order in half, and typically differed by a factor of two in the rest."}, "notes": ["The remaining notes are on the crystal's structure and ground state.", "r²SCAN can give a metal moments that are too large, or that the real one lacks, and can choose the wrong order."], "caution": "Some of these results are doubtful; see the notes after them.", "values": {"log_moment_slope_with_log_volume": 0.57, "hydrostatic_bulk_modulus_GPa": 187}, "structure": {"cell": {"a": 4.368, "c": 6.172}, "sites": [["Ni", "1a", 0, 0, 0], ["Rh", "4i", 0, 0.5, 0.247], ["Zn", "1d", 0.5, 0.5, 0.5], ["In", "1b", 0, 0, 0.5], ["In", "1c", 0.5, 0.5, 0]], "relaxed_in": "r²SCAN", "starting_structure": "a calculated one from the Open Quantum Materials Database"}, "ground_state": {"method": "r²SCAN", "program": "dft", "energy_above_hull_meV_per_atom": 40, "magnetic_order": "ferromagnetic"}, "notes_on_the_results": {"notes": ["With 2% less and more volume (steps of 0.02 in ln V), and the shape and atoms relaxed, in the same magnetic order, the pressure changes by +3.93 and −3.56 GPa, which is a bulk modulus of 187 GPa. Each 1% of volume changes a by 0.33% and c by 0.34%.", "The integral of the spin density's size, which is 0.35 μB per atom, changes by −1.14% when squeezed and by +1.13% when stretched, so d ln m/d ln V is 0.57. The net moment changes by −0.014 and +0.013 μB per formula unit.", "Its elastic constants didn't settle whether the structure is mechanically stable, and these results are for it with its symmetry kept."]}, "run_times": {"this_property": ["r²SCAN relaxation in a fixed cell, 5 runs (8 atoms, 720 k-points, spin-polarised): from 12 s (3 steps) to 29 s (1 step) on 16 vCPUs, summing to 1.9 min."]}}